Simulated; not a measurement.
{"formula": "ZnInAlTe4", "space_group": "I-4", "property": "refractive index and optical absorption", "method": {"name": "r²SCAN+rVV10 by independent particles, moved to HSE06's gap, without excitons, local fields, phonons or spin–orbit coupling", "program": "dft", "known_error": "In our tests on 54 crystals with direct gaps over 1.2 eV, it missed the refractive index measured below the gap by 3% on average, while Abbe numbers were about a quarter too high, and absorption near the edge was often only half the measured."}, "notes": ["If p, d or f levels of Te form a band edge, spin–orbit coupling mixes them, which can shrink the spread between polarisations.", "The onsets share the error of HSE06's gap. In our tests on 150 semiconductors to which it gave 1 to 4 eV, HSE06 missed the measured gap by 0.3 eV on average, and was up to about 1 eV too narrow in ionic ones.", "The remaining notes are on the crystal's structure and ground state.", "The gap in r²SCAN+rVV10 is typically 20 to 30% too narrow, by our tests.", "With spin–orbit coupling a gap in r²SCAN+rVV10 is usually too narrow, so it needn't be nearer the real one than the gap without."], "caution": "Some of these results are doubtful; see the notes after them.", "values": {"refractive_index_at_long_wavelengths": 2.81, "electronic_permittivity": 7.92, "refractive_index_at_589_nm": 3.25, "refractive_index_at_589_nm_by_polarisation": {"across c": 3.23, "along c": 3.29}, "birefringence_at_long_wavelengths": 0.005, "birefringence_at_589_nm": 0.061, "abbe_number": null, "onset_of_direct_absorption_at_1_per_μm_eV": 2.01, "onset_above_band_gap_eV": 0.13, "onset_of_direct_absorption_at_10_per_μm_eV": 2.67, "direct_absorption_at_589_nm_per_μm": 1.6, "efficiency_of_an_ideal_solar_cell_0.5_μm_thick_by_direct_absorption_percent": 20.4}, "structure": {"cell": {"a": 6.145, "c": 11.891}, "sites": [["Zn", "2a", 0, 0, 0], ["In", "2b", 0, 0, 0.5], ["Al", "2c", 0, 0.5, 0.25], ["Te", "8g", 0.2279, 0.2502, 0.8618]], "relaxed_in": "r²SCAN+rVV10", "starting_structure": "a calculated one, made by putting other elements into a structure from the Materials Project or the Crystallography Open Database and relaxing it with the learned potential PET-OMat"}, "ground_state": {"method": "r²SCAN+rVV10", "program": "dft", "energy_above_hull_meV_per_atom": 0, "magnetic_order": "none"}, "notes_on_the_results": {"notes": ["Every transition is moved up by 0.39 eV, which makes the least direct gap 1.95 eV, as in HSE06. The band gap in HSE06 is 1.87 eV, and without phonons nothing is absorbed between the two.", "The transition across r²SCAN+rVV10's least direct gap, at Γ, is allowed: its Kane energy 2|p|²/m is 4.91 eV, as a mean over polarisations (7.4 across c and 0.00 along c). That is summed over the 2 transitions within about 0.03 eV of the lowest.", "Some polarisation reaches 1 per μm at 1.98 eV, and at 2.17 eV all of them do, a spread of 0.19 eV. By axis, it is first reached at 1.98 eV across c and 2.17 eV along c.", "Up to 9 eV, the mean ε₂, smoothed, has a peak of 14 at 5.0 eV.", "Light of 589 nm lies above the direct gap, so the index there is the real part of a complex one, which we haven't tested and which can change fast with the wavelength. The mean index rises by 0.3480 from 656 to 486 nm, for an Abbe number of 6.5, which doesn't count, since the crystal absorbs at or near those wavelengths.", "Sunlight (AM1.5G) offers 17.7 mA/cm² above the band gap of 1.87 eV, of which a film 500 nm thick on a mirror, with no reflection at its front, absorbs 14.1 by direct transitions. With only the radiative loss of a perfect absorber with that gap, a film's efficiency would be 20.4%.", "Spin–orbit coupling, which is left out, narrows the least direct gap by 0.30 eV, and may move the onsets by as much. The absorption at 589 nm could then be much stronger. A solar cell's efficiency could be far from this one."]}, "run_times": {"this_property": ["HSE06 single point with band energies (7 atoms, 75 k-points, bands at 5 k-points): 28 s on 16 vCPUs (AMD EPYC).", "r²SCAN+rVV10 single point with independent-particle optics, 2 runs (7 atoms, 75 k-points): 41 s (1 k-point for the optics, 15 empty bands) and 2.2 min (40 empty bands) on 4 vCPUs (AMD EPYC).", "Together these used 19 vCPU-minutes."]}}